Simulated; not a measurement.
{"material": "amorphous Ge₄₄Sb₂₅Te₁₈Se₁₃", "family": "selector and phase-change alloys", "design": {"base": "Ge", "second": "Te", "second_percent": 18, "third": "Se", "third_percent": 13, "fourth": "Sb", "fourth_percent": 25}, "nominal_atomic_percent": {"Ge": 44.0, "Sb": 25.0, "Se": 13.0, "Te": 18.0}, "method": "One cell of this glass, which learned potentials quenched from the melt and DFT then relaxed. One cell's values scatter about the glass's. The melts were cooled under a load, which was chosen to bring six trial glasses near their measured densities. So fast a quench leaves more disorder than a real glass has, and the composition may really crystallise or unmix. VASP then calculated the cells in r²SCAN+rVV10 at one k-point, without spin. A cell counts as relaxed if no force is over 0.15 eV/Å. A learned potential proposes how the ions follow a strain or a field, and directions in which it slides are pinned. That can leave one cell's modulus a fifth too high. The moduli are Voigt's averages, an upper bound. Neighbours are counted within 0.4 Å of the sum of their covalent radii but not across four-membered rings, and their means are over the atoms. The mean bond length averages each kind of bond's median. The formation energy is from the elements' crystals and molecules, whose runs had their own cutoff and k-meshes, with no correction. The electrons' responses are plain r²SCAN's. The spectrum is of independent electrons on a finer mesh, with the empty bands raised by HSE06's shift. Tauc's line is fitted where α is 100,000 to 400,000 per cm. The index is at 1550 nm, from that spectrum alone. The index leaves out the defects' absorption, below the Tauc gap or under 0.25 eV in r²SCAN. A nearly gapless cell's index can be a fifth from the others'.", "check_against_measurements": {"summary": "Against measurements on chalcogenide films and glasses, this method's mean error, and its root-mean-square error in a change, were: density 3% low and 4% (32 cases, and 1 with no value); Young's modulus 14% low and 20% (32 cases); index 7% high and 11% (18 cases); dielectric constant κ 4% high and 24% (8 cases, and 2 with no value); Tauc gap 22% low and 29% (27 cases). Over amorphous materials of all sorts, they were 1% high and 2% for 50 bond lengths, and 1% high and 13% for 53 coordination numbers. Between like materials the Tauc gap did no better than predicting no change. There were too few cases to judge dielectric constant κ. No formation energy or thermal conductivity was compared.", "properties": {"density": {"bar": "met", "least_change_taken_as_resolved": "10%"}, "Young's modulus": {"bar": "missed, with an error in a change of 20%, against a bar of 13% and 44% for predicting no change", "least_change_taken_as_resolved": "22%"}, "refractive index": {"bar": "missed, with an error in a change of 11%, against a bar of 3.5% and 22% for predicting no change", "least_change_taken_as_resolved": "13%"}, "mean bond length": {"bar": "missed, with an error in a change of 2.7% among films, against a bar of 2% and 22% for predicting no change", "least_change_taken_as_resolved": "4%"}, "mean coordination number": {"bar": "missed, with an error in a change of 13% (15% among films), against a bar of 10% and 69% for predicting no change", "least_change_taken_as_resolved": "17%"}}, "failed": {"Tauc gap, between like materials": "an error in a change of 29%, against a bar of 9% and 24% for predicting no change"}}, "atoms_in_the_cell": {"Ge": 45, "Sb": 26, "Se": 13, "Te": 18}, "density_g_per_cm3": 5.385, "youngs_modulus_gpa": 33.697, "mean_coordination": 3.137, "mean_bond_length_angstrom": 2.627, "formation_energy_ev_per_atom": 0.048, "static_dielectric_constant": 25.543, "refractive_index": 4.677, "tauc_gap_ev": 0.653, "bulk_modulus_gpa": 25.334, "shear_modulus_gpa": 13.18, "electronic_dielectric_constant": 17.422, "hse06_gap_between_levels_at_gamma_ev": 0.749, "failures": [], "structure_from_the_learned_potential": {"cubic_cell_side_angstrom": 14.355, "positions_angstrom": {"Ge": [[9.243, 2.207, 6.371], [6.107, 5.014, 1.16], [10.771, 1.594, 2.925], [7.18, 5.108, 6.763], [3.314, 1.958, 14.178], [0.529, 3.358, 11.819], [10.007, 7.502, 3.633], [0.925, 13.864, 11.382], [10.368, 5.127, 4.263], [2.747, 3.608, 9.048], [2.533, 10.773, 1.745], [5.554, 9.263, 6.758], [1.616, 11.815, 10.065], [2.178, 1.548, 11.987], [10.948, 5.503, 6.645], [2.508, 13.001, 0.789], [4.281, 5.523, 9.66], [14.128, 12.99, 3.332], [7.921, 11.388, 3.388], [2.668, 11.148, 7.768], [5.049, 3.658, 13.704], [0.673, 5.05, 0.746], [14.197, 3.621, 4.286], [6.952, 3.352, 2.857], [10.969, 9.193, 5.198], [8.05, 10.972, 10.664], [11.44, 12.611, 0.83], [3.95, 5.242, 12.175], [1.558, 5.344, 12.81], [14.348, 0.341, 8.172], [13.981, 1.109, 0.439], [12.828, 8.705, 6.704], [7.446, 9.699, 5.195], [10.044, 11.049, 2.165], [8.272, 3.987, 4.866], [12.02, 3.724, 3.029], [12.49, 0.063, 2.063], [4.59, 8.997, 11.237], [0.016, 12.276, 5.704], [0.144, 10.833, 2.175], [4.216, 11.242, 3.452], [8.458, 11.689, 13.819], [0.528, 13.441, 13.755], [5.309, 7.181, 12.825], [10.499, 3.35, 10.908]], "Sb": [[10.769, 0.342, 5.259], [4.717, 13.383, 5.105], [13.794, 10.403, 10.843], [8.901, 6.82, 8.023], [7.855, 6.954, 12.112], [1.421, 2.633, 1.715], [3.219, 4.203, 5.05], [8.538, 5.557, 0.178], [7.335, 1.013, 7.788], [2.688, 8.437, 0.452], [12.342, 4.824, 0.57], [8.935, 2.958, 13.516], [6.295, 3.53, 8.709], [9.619, 12.462, 8.961], [11.586, 12.326, 11.171], [1.552, 6.843, 2.547], [11.927, 9.014, 9.16], [5.434, 7.721, 1.086], [13.45, 11.21, 14.096], [13.108, 6.422, 9.717], [8.364, 4.885, 10.144], [0.643, 7.563, 11.615], [13.541, 8.475, 2.934], [8.4, 1.347, 1.582], [12.627, 2.566, 13.064], [9.793, 8.535, 1.187]], "Se": [[6.72, 12.182, 12.188], [9.288, 9.913, 6.717], [0.349, 3.523, 9.431], [2.059, 13.238, 6.562], [6.651, 2.371, 12.461], [3.061, 2.454, 6.962], [13.132, 0.3, 10.564], [6.544, 9.268, 9.76], [11.518, 11.218, 4.086], [7.665, 7.596, 4.048], [3.783, 1.8, 10.267], [1.921, 14.025, 2.95], [12.949, 12.69, 7.554]], "Te": [[4.878, 6.151, 6.206], [4.033, 8.993, 4.597], [5.362, 11.899, 7.466], [4.718, 2.272, 3.604], [2.724, 7.827, 9.642], [4.742, 14.224, 0.388], [12.407, 8.184, 0.269], [11.1, 3.241, 7.981], [3.28, 11.149, 12.0], [9.968, 9.932, 12.183], [13.489, 6.203, 6.274], [10.049, 13.881, 13.409], [13.484, 1.409, 5.593], [6.104, 11.124, 1.603], [7.579, 13.751, 4.403], [0.65, 9.678, 5.699], [11.357, 5.856, 11.812], [8.854, 0.573, 10.089]]}}, "structure_relaxed_by_dft": {"cubic_cell_side_angstrom": 14.437, "positions_angstrom": {"Ge": [[9.169, 2.182, 6.373], [6.107, 5.088, 1.18], [10.835, 1.556, 2.968], [7.221, 5.204, 6.804], [3.317, 2.025, 14.265], [0.502, 3.413, 11.943], [10.098, 7.502, 3.664], [0.94, 14.0, 11.427], [10.415, 5.105, 4.322], [2.717, 3.685, 9.153], [2.601, 10.851, 1.671], [5.657, 9.331, 6.675], [1.618, 11.954, 10.044], [2.17, 1.619, 12.087], [10.957, 5.462, 6.739], [2.572, 13.101, 0.733], [4.266, 5.648, 9.747], [14.267, 13.012, 3.309], [8.06, 11.451, 3.379], [2.751, 11.159, 7.818], [5.025, 3.767, 13.774], [0.646, 5.05, 0.75], [14.229, 3.643, 4.426], [6.966, 3.402, 2.885], [11.056, 9.173, 5.231], [8.052, 11.045, 10.737], [11.55, 12.705, 0.826], [3.906, 5.355, 12.255], [1.491, 5.468, 12.905], [0.089, 0.133, 8.141], [14.092, 1.115, 0.476], [12.933, 8.579, 6.701], [7.579, 9.78, 5.164], [10.199, 11.099, 2.186], [8.268, 4.037, 4.897], [12.074, 3.701, 3.086], [12.6, 0.043, 2.111], [4.609, 9.147, 11.311], [0.053, 12.198, 5.67], [0.192, 10.889, 2.072], [4.302, 11.355, 3.384], [8.535, 11.703, 13.931], [0.578, 13.563, 13.81], [5.309, 7.303, 12.883], [10.484, 3.329, 10.952]], "Sb": [[10.761, 0.304, 5.308], [4.79, 13.443, 5.119], [13.823, 10.514, 10.707], [9.023, 6.855, 8.138], [7.86, 6.985, 12.12], [1.454, 2.664, 1.726], [3.243, 4.167, 5.114], [8.524, 5.654, 0.176], [7.197, 1.059, 7.788], [2.835, 8.472, 0.446], [12.388, 4.781, 0.581], [8.982, 3.036, 13.679], [6.232, 3.606, 8.71], [9.656, 12.573, 9.09], [11.661, 12.407, 11.271], [1.59, 6.883, 2.51], [12.015, 8.926, 9.152], [5.596, 7.804, 1.088], [13.548, 11.36, 14.077], [13.454, 6.567, 9.962], [8.336, 4.864, 10.173], [0.692, 7.874, 11.989], [13.657, 8.514, 2.827], [8.433, 1.396, 1.604], [12.687, 2.525, 13.176], [9.849, 8.589, 1.235]], "Se": [[6.745, 12.193, 12.33], [9.392, 9.993, 6.727], [0.335, 3.42, 9.54], [2.127, 13.171, 6.483], [6.688, 2.462, 12.586], [2.971, 2.478, 7.073], [13.203, 0.257, 10.516], [6.504, 9.404, 9.754], [11.672, 11.187, 4.122], [7.756, 7.598, 4.141], [3.829, 1.936, 10.426], [1.974, 14.068, 2.945], [13.081, 12.63, 7.531]], "Te": [[4.889, 6.206, 6.162], [4.034, 9.119, 4.557], [5.454, 11.958, 7.494], [4.797, 2.215, 3.732], [2.687, 7.93, 9.845], [4.789, 14.403, 0.4], [12.457, 8.249, 0.212], [11.003, 3.185, 8.072], [3.246, 11.274, 12.034], [9.974, 9.955, 12.206], [13.544, 5.982, 6.411], [10.001, 13.976, 13.612], [13.423, 1.49, 5.795], [6.242, 11.222, 1.555], [7.628, 13.819, 4.362], [0.686, 9.599, 5.717], [11.402, 5.841, 11.715], [8.687, 0.558, 10.108]]}}, "run_times": ["melt and quench on a learned NEP in LAMMPS, and an anneal on PET-MAD-S 1.6, 6 runs (98 to 102 atoms): 977 to 1,132 s each on 4 vCPUs (AMD EPYC).", "r²SCAN+rVV10 relaxation in VASP, 6 runs (98 to 102 atoms): 616 to 1,144 s each on 16 vCPUs (AMD EPYC).", "r²SCAN response to a field in VASP, 3 runs (98 to 102 atoms): 2,764 to 6,474 s each on 16 vCPUs (AMD EPYC).", "r²SCAN+rVV10 force constants in VASP, 3 runs (98 to 102 atoms): 545 to 616 s each on 16 vCPUs (AMD EPYC).", "r²SCAN+rVV10 elastic constants in VASP, 6 runs (98 to 102 atoms): 900 to 1,758 s each on 16 vCPUs (AMD EPYC).", "HSE06 levels in VASP, 4 runs (98 to 102 atoms): 152 to 302 s each on 16 vCPUs (AMD EPYC, Intel Xeon).", "r²SCAN optical spectrum in VASP, 4 runs (98 to 102 atoms): 581 to 831 s each on 16 vCPUs (AMD EPYC, Intel Xeon).", "r²SCAN response to a field in VASP, with no result: 105 s on 16 vCPUs (AMD EPYC)."]}